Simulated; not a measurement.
{"material": "amorphous Sn₄₅Zn₃₆In₁₉ oxide", "family": "amorphous oxide semiconductors", "design": {"base": "Sn", "second": "In", "second_percent": 19, "third": "Zn", "third_percent": 36, "fourth": null, "fourth_percent": 0}, "nominal_atomic_percent": {"In": 7.47, "O": 60.71, "Sn": 17.68, "Zn": 14.15}, "method": "One cell of this glass, which learned potentials quenched from the melt and DFT then relaxed. One cell's values scatter about the glass's. Springs kept the hot anions from pairing. So fast a quench leaves more disorder than a real glass has, and the composition may really crystallise or unmix. VASP then calculated the cells in r²SCAN+rVV10 at one k-point, without spin. A cell counts as relaxed if no force is over 0.15 eV/Å. A learned potential proposes how the ions follow a strain or a field, and directions in which it slides are pinned. That can leave one cell's modulus a fifth too high. The moduli are Voigt's averages, an upper bound. Neighbours are counted within 1.32 times the cation's usual distance to its three nearest anions, and their means are over the cations. The mean bond length averages each kind of bond's median. The formation energy is from the elements' crystals and molecules, whose runs had their own cutoff and k-meshes, with no correction. The electrons' responses are plain r²SCAN's. ε∞ is from our DFT code, by perturbation theory on a 3×3×3 mesh, with the cells as VASP had relaxed them. The ions' part of κ is VASP's, with Born charges from a finite field at one k-point. The spectrum is VASP's, of independent electrons on a 3×3×3 mesh, with the empty bands raised by HSE06's shift. Tauc's line is fitted where α is 30,000 to 200,000 per cm, and no gap is given where it ends well below the cells' lowest transitions. The index is at 633 nm, from our DFT code's ε∞, with that spectrum's dispersion.", "check_against_measurements": {"summary": "Against measurements on dense films and bulk glasses of oxides and oxynitrides, this method's mean error, and its root-mean-square error in a change, were: density 1% low and 5% (45 cases); Young's modulus 18% low and 21% (29 cases); index 1% high and 3% (34 cases); dielectric constant κ 3% low and 37% (76 cases); Tauc gap 13% low and 23% (31 cases, and 1 with no value). Over amorphous materials of all sorts, they were 1% high and 2% for 50 bond lengths, and 1% high and 13% for 53 coordination numbers. No formation energy or thermal conductivity was compared. Those cases had ε∞ from VASP's finite field at one k-point, so the index and κ with our DFT code's ε∞ haven't been compared with measurements.", "properties": {"density": {"bar": "met", "least_change_taken_as_resolved": "12%"}, "Young's modulus": {"bar": "missed, with an error in a change of 21% (23% among films), against a bar of 11% and 64% for predicting no change", "least_change_taken_as_resolved": "26%"}, "refractive index": {"bar": "missed, with an error in a change of 4.1% among films, against a bar of 3.5% and 19% for predicting no change", "least_change_taken_as_resolved": "7%"}, "dielectric constant κ": {"bar": "missed, with an error in a change of 37% (45% among films), against a bar of 15% and 90% for predicting no change", "least_change_taken_as_resolved": "57%"}, "mean bond length": {"bar": "missed, with an error in a change of 2.7% among films, against a bar of 2% and 22% for predicting no change", "least_change_taken_as_resolved": "4%"}, "mean coordination number": {"bar": "missed, with an error in a change of 13% (15% among films), against a bar of 10% and 69% for predicting no change", "least_change_taken_as_resolved": "17%"}}}, "atoms_in_the_cell": {"In": 8, "O": 62, "Sn": 18, "Zn": 14}, "density_g_per_cm3": 6.307, "youngs_modulus_gpa": 117.589, "mean_coordination": 5.15, "mean_bond_length_angstrom": 2.065, "formation_energy_ev_per_atom": -1.702, "static_dielectric_constant": 13.23, "refractive_index": 2.143, "bulk_modulus_gpa": 98.075, "shear_modulus_gpa": 45.221, "electronic_dielectric_constant": 4.316, "hse06_gap_between_levels_at_gamma_ev": 2.16, "failures": [], "structure_from_the_learned_potential": {"cubic_cell_side_angstrom": 10.942, "positions_angstrom": {"In": [[8.634, 4.912, 4.661], [4.505, 7.66, 7.57], [9.857, 10.772, 3.064], [7.272, 8.708, 1.596], [4.346, 7.276, 1.862], [4.48, 9.41, 4.45], [2.219, 2.208, 8.409], [10.324, 1.272, 6.049]], "O": [[2.099, 2.925, 3.891], [9.364, 3.936, 0.094], [10.071, 3.666, 8.209], [0.475, 0.743, 4.28], [6.971, 0.619, 2.814], [0.05, 6.777, 4.006], [6.076, 3.282, 8.063], [3.72, 2.102, 6.779], [5.81, 8.36, 3.156], [1.08, 2.36, 6.586], [0.191, 7.091, 1.216], [8.598, 1.511, 7.227], [7.332, 3.334, 5.223], [2.221, 0.694, 0.689], [4.864, 2.4, 4.233], [6.554, 7.36, 8.26], [7.243, 6.42, 5.436], [4.813, 9.504, 8.443], [9.472, 2.112, 2.804], [4.088, 3.115, 1.867], [5.807, 4.508, 10.69], [4.468, 4.616, 5.509], [7.858, 5.113, 8.322], [8.774, 8.846, 3.083], [6.244, 6.92, 0.879], [6.98, 3.14, 1.852], [3.703, 9.202, 0.641], [5.102, 1.096, 0.532], [1.125, 8.591, 5.578], [3.149, 6.273, 0.576], [1.687, 5.726, 6.25], [0.155, 9.526, 9.867], [7.54, 2.216, 10.071], [0.507, 10.029, 1.798], [2.433, 8.048, 8.085], [6.518, 9.647, 10.904], [8.68, 8.582, 6.115], [6.023, 0.946, 6.315], [4.152, 5.849, 8.547], [0.549, 1.917, 9.828], [10.222, 3.547, 5.063], [2.586, 0.117, 8.399], [9.503, 7.787, 8.559], [2.601, 5.716, 3.256], [8.654, 8.035, 0.138], [1.566, 4.203, 8.443], [3.177, 10.467, 5.862], [5.263, 5.432, 3.002], [9.443, 0.497, 0.728], [3.543, 3.078, 9.949], [9.77, 5.879, 6.286], [8.349, 5.687, 2.723], [8.729, 0.273, 4.941], [6.133, 9.35, 5.768], [3.881, 0.072, 3.115], [10.905, 10.542, 7.192], [3.991, 7.476, 5.469], [2.887, 8.429, 3.181], [1.218, 3.963, 0.789], [5.139, 0.909, 9.06], [0.465, 6.051, 9.613], [7.85, 10.122, 8.396]], "Sn": [[0.357, 0.246, 0.006], [7.588, 10.599, 6.513], [10.449, 7.609, 10.379], [5.514, 2.573, 10.077], [1.706, 9.638, 7.191], [6.718, 5.126, 1.592], [5.497, 2.974, 6.097], [3.72, 4.066, 3.631], [8.605, 2.316, 0.944], [0.139, 4.048, 10.014], [1.988, 7.001, 4.668], [8.155, 3.11, 8.32], [4.794, 10.324, 10.345], [4.422, 0.241, 7.33], [8.266, 6.822, 7.28], [0.319, 4.331, 6.644], [5.259, 1.516, 2.474], [2.492, 10.073, 2.008]], "Zn": [[0.261, 2.677, 3.525], [10.291, 7.851, 5.437], [1.536, 5.763, 1.487], [5.422, 6.186, 4.885], [9.782, 7.124, 2.534], [3.731, 5.026, 10.3], [6.062, 5.472, 8.934], [2.053, 6.15, 8.268], [9.707, 9.778, 8.434], [7.422, 8.585, 9.565], [7.401, 8.296, 4.56], [2.379, 1.499, 5.172], [2.585, 2.613, 0.768], [7.809, 1.864, 4.054]]}}, "structure_relaxed_by_dft": {"cubic_cell_side_angstrom": 10.932, "positions_angstrom": {"In": [[8.649, 4.908, 4.655], [4.508, 7.632, 7.561], [9.82, 10.762, 3.036], [7.256, 8.715, 1.566], [4.34, 7.296, 1.836], [4.471, 9.396, 4.453], [2.228, 2.198, 8.404], [10.34, 1.267, 6.003]], "O": [[2.111, 2.93, 3.895], [9.364, 3.966, 0.125], [10.063, 3.649, 8.208], [0.504, 0.719, 4.223], [6.964, 0.605, 2.82], [0.041, 6.782, 4.015], [6.07, 3.273, 8.052], [3.727, 2.084, 6.779], [5.793, 8.369, 3.134], [1.099, 2.341, 6.58], [0.165, 7.087, 1.205], [8.617, 1.498, 7.196], [7.339, 3.344, 5.254], [2.184, 0.704, 0.742], [4.882, 2.409, 4.226], [6.556, 7.354, 8.234], [7.25, 6.416, 5.421], [4.815, 9.475, 8.438], [9.459, 2.136, 2.798], [4.098, 3.127, 1.865], [5.803, 4.494, 10.683], [4.46, 4.615, 5.51], [7.862, 5.104, 8.31], [8.744, 8.837, 3.064], [6.249, 6.911, 0.864], [6.964, 3.125, 1.853], [3.624, 9.21, 0.673], [5.072, 1.094, 0.534], [1.137, 8.569, 5.628], [3.146, 6.267, 0.569], [1.692, 5.704, 6.249], [0.191, 9.513, 9.83], [7.559, 2.236, 10.051], [0.464, 9.979, 1.787], [2.45, 8.027, 8.121], [6.406, 9.625, 10.898], [8.665, 8.592, 6.104], [6.038, 0.947, 6.298], [4.158, 5.828, 8.544], [0.538, 1.909, 9.827], [10.223, 3.515, 5.054], [2.624, 0.103, 8.46], [9.559, 7.772, 8.495], [2.579, 5.71, 3.254], [8.63, 8.108, 0.074], [1.571, 4.189, 8.448], [3.174, 10.44, 5.887], [5.255, 5.441, 2.996], [9.428, 0.505, 0.74], [3.547, 3.052, 9.938], [9.769, 5.854, 6.28], [8.337, 5.679, 2.72], [8.737, 0.269, 4.905], [6.125, 9.34, 5.76], [3.861, 0.088, 3.139], [10.928, 10.562, 7.194], [3.991, 7.465, 5.467], [2.863, 8.426, 3.205], [1.215, 3.954, 0.803], [5.178, 0.89, 9.048], [0.453, 6.033, 9.615], [7.849, 10.133, 8.378]], "Sn": [[0.346, 0.233, 0.001], [7.599, 10.584, 6.482], [10.426, 7.609, 10.351], [5.523, 2.558, 10.062], [1.718, 9.621, 7.245], [6.707, 5.118, 1.59], [5.488, 2.974, 6.093], [3.723, 4.074, 3.623], [8.601, 2.336, 0.939], [0.14, 4.038, 10.014], [1.983, 6.991, 4.679], [8.145, 3.099, 8.269], [4.689, 10.324, 10.331], [4.449, 0.229, 7.322], [8.271, 6.811, 7.269], [0.322, 4.309, 6.644], [5.256, 1.514, 2.472], [2.436, 10.078, 2.069]], "Zn": [[0.283, 2.673, 3.486], [10.287, 7.878, 5.446], [1.522, 5.768, 1.489], [5.428, 6.18, 4.881], [9.766, 7.131, 2.541], [3.726, 5.003, 10.291], [6.071, 5.472, 8.941], [2.051, 6.13, 8.271], [9.702, 9.763, 8.398], [7.341, 8.635, 9.529], [7.385, 8.281, 4.534], [2.39, 1.475, 5.155], [2.593, 2.613, 0.78], [7.8, 1.881, 4.055]]}}, "run_times": ["r²SCAN response to a field in our DFT code, 4 runs (97 to 104 atoms): 27 to 36 s each on one H100."]}